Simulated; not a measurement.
{"formula": "MgIn2S4", "space_group": "Imma", "property": "cell", "units": {"volume": "Å³ per atom", "a": "Å", "b": "Å", "c": "Å"}, "notes": ["A calculated cell leaves out zero-point and thermal expansion, unless its method names them.", "The starting structure is a guess, made by putting its elements into the structure of NiFe2O4 from the Materials Project, with 14 atoms in the primitive cell.", "The real crystal is a cubic spinel that is mostly inverse, with Mg and In mixed on the octahedral sites. This is an ordered model of the wholly inverse one, in Imma, whose a and b axes lie at 45° to the cube's.", "A method without structure_from relaxed the crystal itself. Its time sums all of its runs on this crystal, with any search of magnetic orders. A method with structure_from starts from that ground state, whose runs its time leaves out, and so does one with relaxed_again_from, which then relaxes the crystal by its own method. Runs on elements and free atoms, which many crystals share, are mostly left out too. Machines differ, so like runs' times can differ severalfold. K-points are counted before symmetry."], "calculated": {"the local density approximation": [{"method": "LDA", "program": "our DFT code", "values": {"volume": 21.34, "a": 7.557, "b": 7.476, "c": 10.579}, "vCPU_hours": 0.064, "longest_run": "Our DFT code, LDA single point with band energies (14 atoms, 3×3×3 k-mesh, bands at 54 k-points): 10 s on 4 vCPUs (AMD EPYC)"}], "GGAs": [{"method": "AM05", "program": "VASP 6.6.1", "values": {"volume": 22.09, "a": 7.641, "b": 7.563, "c": 10.703}}, {"method": "BLYP", "program": "our DFT code", "values": {"volume": 23.97, "a": 7.84, "b": 7.789, "c": 10.993}, "vCPU_hours": 0.091, "longest_run": "Our DFT code, BLYP relaxation (14 atoms, 72 k-points, 6 steps): 10 s on 4 vCPUs (AMD EPYC)"}, {"method": "PBE", "program": "VASP 6.6.1", "values": {"volume": 22.83, "a": 7.722, "b": 7.65, "c": 10.82}}, {"method": "PBE", "program": "our DFT code", "values": {"volume": 22.81, "a": 7.721, "b": 7.648, "c": 10.818}, "vCPU_hours": 0.098, "longest_run": "Our DFT code, PBE single point with band energies (14 atoms, 72 k-points, bands at 33 k-points): 10 s on 4 vCPUs (AMD EPYC)"}, {"method": "PBEsol", "program": "our DFT code", "values": {"volume": 21.95, "a": 7.623, "b": 7.545, "c": 10.684}, "vCPU_hours": 0.1, "longest_run": "Our DFT code, PBEsol relaxation (14 atoms, 72 k-points, 5 steps): 13 s on 4 vCPUs (AMD EPYC)"}, {"method": "PBEsol", "program": "VASP 6.6.1", "values": {"volume": 21.95, "a": 7.627, "b": 7.545, "c": 10.68}}, {"method": "revPBE", "program": "our DFT code", "values": {"volume": 23.35, "a": 7.777, "b": 7.711, "c": 10.901}, "vCPU_hours": 0.12, "longest_run": "Our DFT code, revPBE single point with band energies (14 atoms, 72 k-points, bands at 92 k-points): 12 s on 16 vCPUs (Intel Xeon)"}, {"method": "RPBE", "program": "our DFT code", "values": {"volume": 23.53, "a": 7.797, "b": 7.733, "c": 10.929}, "vCPU_hours": 0.096, "longest_run": "Our DFT code, RPBE relaxation (14 atoms, 3×3×3 k-mesh, 6 steps): 11 s on 4 vCPUs (AMD EPYC)"}, {"method": "PBEsol, at 300 K with vibrations, on the crystal relaxed again in that", "program": "Our DFT code; the learned potential PET-OMAD; the learned potential PET-MAD; the learned potential PET-OMat", "relaxed_again_from": "r²SCAN", "calculation": "quasi-harmonic phonons", "notes": ["Learned potentials only chose its wavevectors and screened its stability."], "values": {"volume": 22.16}, "details": {"volume": "and 21.95 without them"}, "vCPU_hours": 15, "longest_run": "Our DFT code, PBEsol single point (28 atoms, 108 k-points): 1.7 min on 16 vCPUs (Intel Xeon)"}], "GGAs with dispersion forces": [{"method": "BEEF-vdW", "program": "VASP 6.6.1", "values": {"volume": 23.05, "a": 7.751, "b": 7.673, "c": 10.851}}, {"method": "optB86b-vdW", "program": "VASP 6.6.1", "values": {"volume": 22.34, "a": 7.672, "b": 7.591, "c": 10.742}}, {"method": "optB88-vdW", "program": "VASP 6.6.1", "values": {"volume": 22.64, "a": 7.703, "b": 7.627, "c": 10.79}}, {"method": "PBE+D3", "program": "our DFT code", "values": {"volume": 22.05, "a": 7.639, "b": 7.554, "c": 10.697}, "vCPU_hours": 0.068, "longest_run": "Our DFT code, PBE+D3 relaxation (14 atoms, 3×3×3 k-mesh, 6 steps): 10 s on 4 vCPUs (AMD EPYC)"}, {"method": "rev-vdW-DF2", "program": "VASP 6.6.1", "values": {"volume": 22.41, "a": 7.678, "b": 7.6, "c": 10.753}}, {"method": "revPBE+D3", "program": "our DFT code", "values": {"volume": 21.79, "a": 7.614, "b": 7.518, "c": 10.659}, "vCPU_hours": 0.069, "longest_run": "Our DFT code, revPBE+D3 relaxation (14 atoms, 3×3×3 k-mesh, 6 steps): 10 s on 4 vCPUs (AMD EPYC)"}, {"method": "rVV10", "program": "VASP 6.6.1", "values": {"volume": 22.98, "a": 7.741, "b": 7.664, "c": 10.845}}, {"method": "vdW-DF-cx", "program": "VASP 6.6.1", "values": {"volume": 22.14, "a": 7.651, "b": 7.567, "c": 10.709}}, {"method": "vdW-DF2", "program": "VASP 6.6.1", "values": {"volume": 24.24, "a": 7.876, "b": 7.815, "c": 11.029}}, {"method": "vdW-DF3-opt2", "program": "VASP 6.6.1", "values": {"volume": 22.29, "a": 7.665, "b": 7.586, "c": 10.734}}], "meta-GGAs": [{"method": "LAK", "program": "VASP 6.6.1", "values": {"volume": 22.72, "a": 7.714, "b": 7.629, "c": 10.811}}, {"method": "MS2", "program": "VASP 6.6.1", "values": {"volume": 22.13, "a": 7.644, "b": 7.574, "c": 10.702}}, {"method": "revTPSS", "program": "VASP 6.6.1", "values": {"volume": 22.34, "a": 7.672, "b": 7.596, "c": 10.736}}, {"method": "r²SCAN", "program": "our DFT code", "values": {"volume": 22.25, "a": 7.662, "b": 7.579, "c": 10.729}, "vCPU_hours": 0.092, "longest_run": "Our DFT code, r²SCAN single point (14 atoms, 5×5×5 k-mesh): 11 s on 4 vCPUs (AMD EPYC)"}, {"method": "r²SCAN", "program": "VASP 6.6.1", "values": {"volume": 22.2, "a": 7.656, "b": 7.574, "c": 10.72}}, {"method": "r²SCAN", "program": "ABINIT 10.8.3", "values": {"volume": 22.27, "a": 7.664, "b": 7.582, "c": 10.729}}, {"method": "r²SCAN+D3", "program": "our DFT code", "values": {"volume": 21.94, "a": 7.628, "b": 7.539, "c": 10.681}, "vCPU_hours": 0.086, "longest_run": "Our DFT code, r²SCAN+D3 single point (14 atoms, 5×5×5 k-mesh): 11 s on 4 vCPUs (AMD EPYC)"}, {"method": "r²SCAN+D4", "program": "our DFT code", "values": {"volume": 22.03, "a": 7.638, "b": 7.551, "c": 10.695}, "vCPU_hours": 0.091, "longest_run": "Our DFT code, r²SCAN+D4 relaxation (14 atoms, 3×3×3 k-mesh, 5 steps): 11 s on 4 vCPUs (AMD EPYC)"}, {"method": "r²SCAN+rVV10", "program": "our DFT code", "values": {"volume": 22.02, "a": 7.637, "b": 7.549, "c": 10.694}, "vCPU_hours": 0.11, "longest_run": "Our DFT code, r²SCAN+rVV10 single point (14 atoms, 5×5×5 k-mesh): 11 s on 4 vCPUs (AMD EPYC)"}, {"method": "SCAN", "program": "VASP 6.6.1", "values": {"volume": 22.08, "a": 7.641, "b": 7.564, "c": 10.698}}, {"method": "r²SCAN, at 300 K with vibrations", "program": "Our DFT code; the learned potential PET-OMAD; the learned potential PET-MAD; the learned potential PET-OMat", "structure_from": "r²SCAN", "calculation": "quasi-harmonic phonons", "notes": ["Learned potentials only chose its wavevectors and screened its stability."], "values": {"volume": 22.47}, "details": {"volume": "and 22.25 without them"}, "vCPU_hours": 4.7, "longest_run": "Our DFT code, r²SCAN single point (28 atoms, 36 k-points): 52 s on 16 vCPUs (Intel Xeon)"}], "hybrid functionals": [{"method": "B3LYP", "program": "our DFT code", "values": {"volume": 23.04, "a": 7.749, "b": 7.674, "c": 10.848}, "vCPU_hours": 0.44, "longest_run": "Our DFT code, B3LYP single point with band energies (14 atoms, 48 k-points, bands at 3 k-points): 40 s on 16 vCPUs (AMD EPYC)"}, {"method": "HSE06", "program": "our DFT code", "values": {"volume": 22.14, "a": 7.652, "b": 7.566, "c": 10.709}, "vCPU_hours": 0.35, "longest_run": "Our DFT code, HSE06 relaxation (14 atoms, 16 k-points, 5 steps): 30 s on 16 vCPUs (AMD EPYC)"}, {"method": "HSE06", "program": "VASP 6.6.1", "values": {"volume": 22.2, "a": 7.664, "b": 7.568, "c": 10.717}}, {"method": "HSE06+D3", "program": "our DFT code", "values": {"volume": 21.35, "a": 7.559, "b": 7.475, "c": 10.578}, "vCPU_hours": 0.37, "longest_run": "Our DFT code, HSE06+D3 relaxation (14 atoms, 16 k-points, 5 steps): 33 s on 16 vCPUs (Intel Xeon)"}, {"method": "HSEsol", "program": "our DFT code", "values": {"volume": 21.6, "a": 7.594, "b": 7.498, "c": 10.622}, "vCPU_hours": 0.7, "longest_run": "Our DFT code, HSEsol relaxation (14 atoms, 16 k-points, 5 steps): 96 s on 16 vCPUs (AMD EPYC)"}, {"method": "PBE0", "program": "our DFT code", "values": {"volume": 22.1, "a": 7.648, "b": 7.56, "c": 10.703}, "vCPU_hours": 0.37, "longest_run": "Our DFT code, PBE0 relaxation (14 atoms, 16 k-points, 5 steps): 37 s on 16 vCPUs (AMD EPYC)"}, {"method": "r²SCAN0", "program": "our DFT code", "values": {"volume": 21.89, "a": 7.624, "b": 7.535, "c": 10.667}, "vCPU_hours": 0.51, "longest_run": "Our DFT code, r²SCAN0 relaxation (14 atoms, 16 k-points, 5 steps): 53 s on 16 vCPUs (Intel Xeon)"}, {"method": "r²SCANh", "program": "our DFT code", "values": {"volume": 22.09, "a": 7.645, "b": 7.56, "c": 10.702}, "vCPU_hours": 0.3, "longest_run": "Our DFT code, r²SCANh relaxation (14 atoms, 16 k-points, 5 steps): 29 s on 16 vCPUs (AMD EPYC)"}]}, "without_a_value": [{"methods": ["r²SCAN-L in VASP"], "why": "Our set-up doesn't run it."}, {"methods": ["OFR2 in VASP"], "why": "Our set-up doesn't run it."}, {"methods": ["AFQMC on the volume, on r²SCAN in our DFT code"], "why": "Our set-up doesn't run it: The RPA that corrects AFQMC could outlast the 20 hours that a run is given here. That limit goes by the cell's volume and electrons, the number of its symmetry operations, and an estimate of its k-mesh, which changes in steps, so that a slightly larger cell can be within it. It is reached sooner with the d shell of In."}]}